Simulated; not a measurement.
{"formula": "Sr3Pd4Si2", "space_group": "C2/m", "property": "optical response and colour of a metal", "method": {"name": "r²SCAN", "program": "dft", "known_error": "In our tests on 21 metals, its reflectance near 633 nm missed the measured one by 4 percentage points in the median, but by 19 to 28 in copper, TiN and AuAl₂, and in an earlier test by 38 in VN."}, "notes": ["The spectrum is that of independent particles, without local fields or spin–orbit coupling. The free electrons' damping isn't calculated, but taken as 0.1 eV. The transitions between bands are smeared by 0.1 eV, and their lifetimes, which would smooth peaks and dips, are left out.", "A reflectance is a flat surface's at normal incidence, and the colour is that of its mirror reflection in daylight. They and ε are means over polarisations. The film is free-standing and has that mean ε, and the sunlight is AM1.5G. The sphere is far smaller than the wavelength, and a value for a range is a mean over photon energy.", "The lowest plasmon is taken as the first energy at which ε₁ rises through zero with an ε₂ under 2, or under 5 if that zero is sharp. The strongest peak of energy loss can lie far higher. Over 8 eV ε₁ often grazes zero, so the plasmon can be many eV wide, and another zero could have counted. Its energy hasn't been tested against measurement."], "structure": {"cell": {"a": 11.1, "b": 4.242, "c": 8.773, "beta": 102.39}, "sites": [["Sr", "2a", 0, 0, 0], ["Sr", "4i", 0.3815, 0, 0.6156], ["Pd", "4i", 0.097, 0, 0.6474], ["Pd", "4i", 0.2711, 0, 0.9152], ["Si", "4i", 0.3177, 0, 0.2095]], "relaxed_in": "r²SCAN", "starting_structure": "a calculated one from the Alexandria database"}, "values": {"unscreened_plasma_energy_of_free_electrons_eV": 3.95, "least_unscreened_plasma_energy_over_polarisations_eV": 1.31, "polarisation_of_plasmon_and_onset": "in the direction in which the crystal conducts best", "lowest_plasmon_eV": 11.56, "interband_onset_eV": null, "reflectance_percent": {"450 nm": 45, "550 nm": 52, "633 nm": 61, "650 nm": 63}, "permittivity_at_633_nm": {"ε1": -5.2, "ε2": 9.2}, "interband_ε2": {"0.5 eV": 50, "0.75 eV": 28, "1 eV": 23, "1.25 eV": 19, "1.5 eV": 18, "2 eV": 8.6, "3 eV": 5.4, "5 eV": 4.8}, "plasmonic_quality_−ε1/ε2_at_633_nm": 0.56, "colour_CIELAB": {"L*": 78, "a*": 3, "b*": 8, "C*": 9}, "sunlight_absorbed_by_an_opaque_piece_percent": 40, "daylight_through_a_10_nm_film_percent": 45, "width_of_hyperbolic_range_eV": 0.86, "absorption_of_a_small_sphere_in_water_um2_per_um3": {"400 to 700 nm": 32, "700 to 1350 nm": 3.9}, "mean_interband_ε2_from_800_to_2500_nm": 25}, "ground_state": {"method": "r²SCAN", "program": "dft", "energy_above_hull_meV_per_atom": 47, "magnetic_order": "none"}, "notes_on_the_results": {"notes": ["The free electrons' plasma energy is 3.95 eV (5.9 along b, 3.2 at 31° from c and 1.3 at 18° from a). The plasmon is given for light polarised in the direction in which the crystal conducts best. That polarisation's ε₁ first rises through zero at 3.61 eV, but with an ε₂ of 4.5 that is too damped to count as a plasmon. With such a loss a zero counts only if its width is under a fifth of its energy, and this one's width is more than that energy. The lowest zero that is sharp, or has little loss, is the plasmon at 11.56 eV.", "For light polarised in the direction in which the crystal conducts best, the ε₂ of the transitions between bands is already over 1 at 0.3 eV, the lowest energy that is looked at, so no onset is given. A clear window, in which it stays under 1 just above the plasmon, is looked for only where the plasmon lies under 5 eV.", "At 633 nm, by axis, ε is −11 + 6.1i along b, −8.1 + 8.3i at 30° from c and 3.1 + 13i at 18° from a. Depending on the polarisation, the reflectance runs from 43 to 76%, a contrast of 33 points.", "Between 0.5 and 5 eV, a small sphere of it in water absorbs with its most prominent peak at 2.92 eV, where its cross-section for each volume is 51 μm² per μm³ and ε is −2.5 + 3.8i for the polarisation that absorbs most. By 5 eV that cross-section has risen further, to 73. The sphere's plasmon needs ε₁ near −3.5 and a small ε₂.", "From 0.49 eV to 1.35 eV the crystal is hyperbolic: ε₁ is negative for one polarisation and positive for another, and in both larger in size than ε₂. The loss matters least at 0.80 eV, where ε is −84 + 31i along b and 17 + 8.2i at 7° from a. Its lower end is set by the positive ε₁, and just beyond it ε is 6.8 + 6.9i at 14° from a. Its upper end is set by the positive ε₁, and just beyond it ε is 16 + 16i at 23° from a.", "The remaining notes are on the crystal's structure and ground state.", "Another structure of this formula, one from Alexandria in space group C2/m too but with its atoms arranged differently, lies 14 meV per atom below the crystal."]}, "run_times": {"this_property": ["r²SCAN single point with independent-particle optics (9 atoms, 300 k-points, 150 bands, k·p interpolation between the k-points): 3.9 min on 4 vCPUs (Intel Xeon)."]}}